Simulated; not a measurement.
{"formula": "Cs3RuCl7", "space_group": "P4/mbm", "property": "orbital make-up of the electronic states", "method": {"name": "r²SCAN+rVV10, with Löwdin's projections of the states", "program": "our DFT code", "known_error": "In our tests on 61 crystals, our DFT code and VASP agreed within 0.05 eV on a centre and 1 point on a share nine times in ten, but another choice of orbitals often changes a share by 10 to 60% of itself, and typically moves a centre by 0.1 eV, or by 0.3 for an early metal's d and 0.7 for a metal's p."}, "notes": ["Our DFT code projects the states on free atoms' orbitals, made orthogonal by Löwdin's method, and our own script averages over energy, so counts and shares are approximate.", "A shell's centre is the mean energy of the middle 80% of its filled states, over all its element's atoms, and its marks are the means around their 10% and 90% points. Its count includes its share of the bonds, so a formally empty shell has one too.", "Energies are from the valence-band top, and states are counted down to −12 eV, or −17 for Cs 5p and Cl 3p. A shell may have gaps between its marks, so its centre is a mean and needn't be a level. Weight in a distant band can pull a mark far out, and the centre too.", "The shares of the highest filled and the lowest empty state are means over any states that are degenerate with them. Those within 0.3 eV can differ, since a flatter band nearby can outweigh that state.", "The rest of the states lies in shells that aren't named, such as most elements' outer s, or in no orbital, as between the atoms. Most metals' empty p shells aren't projected on, so their neighbours' counts and shares take in part of that weight.", "The empty d shell of Cs isn't projected on, so the other atoms' shares take in part of that weight.", "These states are calculated without spin–orbit coupling, which would split Cs 5p.", "The remaining notes are on the crystal's structure and ground state.", "Without a U, the gap in r²SCAN+rVV10 of a compound with moments on an open d shell can be several times too narrow.", "r²SCAN+rVV10 can choose the wrong magnetic order, or give one to a crystal that really has none."], "caution": "The crystal's structure or ground state is in some doubt; see the notes after the results.", "values": {"filled_shells": {"Cs 5p": {"electrons_per_atom": 6.0, "centre_eV": -6.9, "lower_mark_eV": -7.1, "upper_mark_eV": -6.4}, "Ru 4d": {"electrons_per_atom": 6.2, "centre_eV": -3.43, "lower_mark_eV": -5.0, "upper_mark_eV": -0.3}, "Cl 3p": {"electrons_per_atom": 5.5, "centre_eV": -2.31, "lower_mark_eV": -4.6, "upper_mark_eV": -0.8}}, "shares_within_0.3_eV_of_the_valence_band_top_percent": {"Ru 4d": 60, "Cl 3p": 37, "the rest": 2}, "shares_within_0.3_eV_of_the_conduction_band_bottom_percent": {"Ru 4d": 69, "Cl 3p": 28, "the rest": 3}, "shares_of_the_highest_filled_state_percent": {"Ru 4d": 59, "Cl 3p": 38, "the rest": 2}, "shares_of_the_lowest_empty_state_percent": {"Ru 4d": 70, "Cl 3p": 27, "the rest": 4}}, "structure": {"cell": {"a": 9.859, "c": 7.109}, "sites": [["Cs", "2a", 0, 0, 0], ["Cs", "4h", 0.1788, 0.6788, 0.5], ["Ru", "2d", 0, 0.5, 0], ["Cl", "2b", 0, 0, 0.5], ["Cl", "4g", 0.1681, 0.6681, 0], ["Cl", "8k", 0.382, 0.882, 0.2313]], "relaxed_in": "r²SCAN+rVV10", "starting_structure": "a calculated one from the Alexandria database"}, "ground_state": {"method": "r²SCAN+rVV10", "program": "our DFT code", "energy_above_hull_meV_per_atom": 35, "magnetic_order": "antiferromagnetic"}, "notes_on_the_results": {"notes": ["The highest energy at which Cs 5p holds most of the states is −6.64 eV, and the next band begins 1.55 eV above that.", "The remaining notes are on the crystal's structure and ground state.", "The ground state leaves out spin–orbit coupling, which is strong on Ru, and can change or remove the moments, and with them the order and any gap."]}, "run_times": {"this_property": ["Our DFT code, r²SCAN+rVV10 single point with density of states (44 atoms, 3×3×3 k-mesh, 144-point k-mesh for the density of states, spin-polarised): 3.4 min on 16 vCPUs (Intel Xeon)."]}}